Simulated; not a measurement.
{"subject": "Diffusion of one Fe adatom at a B step (with a triangular microfacet) of Os(0001)", "series": ["Adatoms at a B step (with a triangular microfacet) of Os(0001), in which the adatom changes", "Fe adatoms at a B step (with a triangular microfacet) of metals' close-packed faces, in which the substrate's metal changes"], "substrate": "The cell has Os₁₀₈ and one adatom, in 8.19 × 19.40 Å at 90°, and is 24.8 Å high. It was cut from the hcp crystal (a = 2.731 Å in r²SCAN+rVV10, and r²SCAN+rVV10's c/a of 1.578), with close-packed rows along x, and its lowest 54 atoms are held. The slab is the vicinal (1 0 -1 8) face, whose straight steps have no kinks and lie only four or five rows apart. The clean slab was relaxed in each semilocal method, also from one random shake, which found nothing lower by over 0.02 eV. No other reconstruction was tried, whatever the real face does.", "method": {"r²SCAN+rVV10": "Plane-wave PAW in the DFT code, with a cutoff of 570 eV (the middle of a smooth one), 4 × 2 k-points shifted off Γ, Gaussian smearing of 0.15 eV extrapolated to zero, and a dipole correction. Spin is collinear, with a free moment. Each site and saddle is converged to 0.03 eV/Å on DFT's own forces, and each saddle's DFT curvature along its path is negative or nearly zero, unless a doubt says otherwise. Forces had an SCF tolerance of 1e-6 eV an atom, which is looser than the default. Each energy had the default, and the program's search for lower electronic states.", "PBEsol": "Converged in the same way at its own lattice constant (-0.1%), with a cutoff of 420 eV. Its points began at r²SCAN+rVV10's, and it had no search of its own for other sites or paths.", "RPBE": "Converged in the same way at its own lattice constant (+1.2%), with a cutoff of 420 eV. Its points began at r²SCAN+rVV10's, and it had no search of its own for other sites or paths.", "search": "The learned potential PET-OMat-S v1.0.0, corrected to this case's 61 r²SCAN+rVV10 points, proposed the structures. From 19 unlike places it found 8 sites and traced 5 paths between sites, and 5 exchanges with one surface atom, of which DFT followed the lowest if it came within about 0.6 eV of the hops. Every energy here is DFT's, but which sites a saddle joins, and the stability of each point in other directions, rest on that corrected potential. An exchange that DFT didn't follow can still end far below the adatom's lowest site.", "left_out": "The energies have no zero-point or thermal part, and no spin–orbit coupling. The cell is neutral, and the surface has no defects but those named."}, "known_errors": ["Against 5 measured barriers along steps, r²SCAN+rVV10's median error is 35% (0.27 eV), and against 10 measured Ehrlich–Schwoebel barriers it is 0.15 eV (120% of their mean size), with 0.68 eV the worst. PBEsol's are 39% and 136%, and RPBE's 30% and 98%. Always guessing the median measured value would err by 18% and 0.05 eV (44%), so both miss our marks. It was noticed afterwards that one measured descent probably counts from a trap at the step's brink. Counted so, r²SCAN+rVV10's median error falls to 0.10 eV (85%), which still misses. Real steps have kinks, at which descent can be easier. On flat faces, mostly of metals, r²SCAN+rVV10's barriers have a median error of 26% against 87 measurements, which misses our mark of 20%.", "Against 26 measured adsorption energies of metal atoms, nearly all on metals, r²SCAN+rVV10's median error is 26% (0.53 eV; always guessing the measured median gives 15%), and it binds too strongly in 21. That misses our mark of 10%.", "A harder search from other starts, begun on another potential, was made for 7 random cases of this sort (1 slower one had not ended, and may do worse). It changed none of 27 barriers by over 0.03 eV, and 1 more had a value in only one of the searches. Rearranged structures are only met by chance, and it met one over 0.1 eV below the usual search's lowest in none of those cases.", "In 4 random cases at steps, one more layer with a finer k-mesh and more vacuum changed barriers by a mean of 0.02 eV (4% of their mean size) and at most 0.05 eV, and adsorption energies by a mean of 0.01 eV (1% or less of their mean size) and at most 0.01 eV. It changed one case's Ehrlich–Schwoebel barriers by more, from +0.09 to -0.06 eV by a hop, and from -0.07 to -0.16 by exchange. Wider terraces weren't tried. "], "meanings": "An adsorption energy is from the clean slab and the free atom, and is negative where the atom binds. The terrace's hop runs along the step, between the first and second rows behind the edge's own. A barrier for descending counts from the lowest site at the brink, or from the terrace's if the brink has none. An Ehrlich–Schwoebel barrier is the descent's saddle less that of the terrace's hop. In an exchange the adatom takes the place of an atom of the edge, and pushes it out to the step's foot. Exchange on the terrace and along the foot isn't covered, though on some (100) faces it is the terrace's easier move.", "doubts": ["Some of these results are doubtful; see the notes after them."], "energies_eV": {"barrier for hopping on the terrace": {"PBEsol": 0.364, "RPBE": 0.304}, "barrier for hopping along the step's foot": {"r²SCAN+rVV10": 0.659, "PBEsol": 0.594, "RPBE": 0.559}, "barrier for descending by a hop": {"r²SCAN+rVV10": 0.687, "PBEsol": 0.585, "RPBE": 0.516}, "energy at the step's foot, from the terrace": {"r²SCAN+rVV10": -0.621}, "adsorption energy at the step's foot": {"r²SCAN+rVV10": -5.153, "PBEsol": -5.615, "RPBE": -4.375}}, "agreement_between_methods": ["The barrier for hopping along the step's foot spans 0.100 eV among these 3 methods, or 17% of their mean size.", "The adsorption energy at the step's foot spans 1.240 eV among these 3 methods, or 25% of their mean size.", "They agree on the sign of each energy that more than one of them gives."], "rates_per_second": {"about": "At 25, 100, 250 and 400 °C, for crossing one copy of that saddle from the site that its barrier counts from, by transition-state theory with no tunnelling or recrossing. Every method takes r²SCAN+rVV10's prefactors, which treat the adatom alone, on a held slab, as a quantum harmonic oscillator. The prefactors haven't been checked against measurements, and an error of 0.1 eV in a barrier changes a rate 49-fold at 25 °C and 5.6-fold at 400 °C.", "hopping on the terrace": {"prefactor": "3.0e12, 3.0e12, 3.0e12, 3.0e12 (from vibrations of 3.7, 3.7 and 6.9 THz at the site, and 4.6 and 6.9 THz across the saddle)", "r²SCAN+rVV10": "1.9e7, 2.1e8, 3.3e9, 1.5e10", "PBEsol": "2.1e6, 3.6e7, 9.2e8, 5.6e9", "RPBE": "2.2e7, 2.3e8, 3.5e9, 1.6e10", "fastest_over_slowest": "10, 6.5, 3.8, 2.8"}, "hopping along the step's foot": {"prefactor": "3.1e12, 3.1e12, 3.1e12, 3.0e12 (from vibrations of 3.1, 4.7 and 7.0 THz at the site, and 5.3 and 6.5 THz across the saddle)", "r²SCAN+rVV10": "2.2e1, 3.9e3, 1.4e6, 3.5e7", "PBEsol": "2.8e2, 2.9e4, 5.8e6, 1.1e8", "RPBE": "1.1e3, 8.6e4, 1.3e7, 2.0e8", "fastest_over_slowest": "49, 22, 9.2, 5.6"}, "descending by a hop": {"prefactor": "2.8e12, 2.8e12, 2.8e12, 2.8e12 (from vibrations of 3.3, 3.7 and 7.0 THz at the site, and 4.5 and 6.9 THz across the saddle)", "r²SCAN+rVV10": "6.8e0, 1.5e3, 6.7e5, 2.0e7", "PBEsol": "3.6e2, 3.5e4, 6.4e6, 1.2e8", "RPBE": "5.3e3, 3.0e5, 3.0e7, 3.8e8", "fastest_over_slowest": "7.8e2, 2.0e2, 44, 19"}}, "sites_and_saddles_in_r²SCAN+rVV10": {"terrace site": {"nearest_neighbours_A": "2 Os at 2.45, 1 Os at 2.48", "distance_beyond_the_edge's_row_A": -3.82, "height_over_the_edge's_row_A": 1.88, "most_displaced_atom_of_the_slab": "Os, by 0.07 Å", "adatom's_Bader_charge_e": 0.47, "adatom's_Hirshfeld_moment_muB": 3.34, "cell's_moment_muB": 3.25, "change_in_the_work_function_eV": -0.38, "atoms_around_the_adatom_A": "Fe 0.00 0.00 0.00; Os 1.41 -0.39 -1.97; Os -1.41 -0.39 -1.97; Os 0.00 2.02 -1.43; Os 0.00 -2.65 -2.50; Os 2.74 1.97 -1.47; Os -2.74 1.97 -1.47; Os 0.00 0.89 -3.84"}, "saddle on the terrace": {"nearest_neighbours_A": "1 Os at 2.39, 1 Os at 2.41", "distance_beyond_the_edge's_row_A": -3.35, "height_over_the_edge's_row_A": 1.94, "most_displaced_atom_of_the_slab": "Os, by 0.07 Å", "adatom's_Bader_charge_e": 0.48, "adatom's_Hirshfeld_moment_muB": 3.33, "cell's_moment_muB": 3.23, "change_in_the_work_function_eV": -0.42, "adatom's_rough_share_of_the_motion_along_the_path": 0.98, "atoms_around_the_adatom_A": "Fe 0.00 0.00 0.00; Os -0.60 -0.86 -2.15; Os 0.84 1.58 -1.61; Os -1.90 1.51 -1.59; Os 2.17 -0.81 -2.11; Os -0.55 3.72 -1.15; Os -3.30 -0.81 -2.15; Os 0.81 0.44 -4.00; Os 0.81 -3.10 -2.67; Os 3.56 1.52 -1.63"}, "site at the brink": {"energy_over_the_terrace_site_eV": 0.107, "nearest_neighbours_A": "3 Os at 2.46", "distance_beyond_the_edge's_row_A": -1.49, "height_over_the_edge's_row_A": 1.91, "most_displaced_atom_of_the_slab": "Os, by 0.06 Å", "adatom's_Bader_charge_e": 0.45, "adatom's_Hirshfeld_moment_muB": 3.31, "cell's_moment_muB": 2.93, "change_in_the_work_function_eV": -0.41, "atoms_around_the_adatom_A": "Fe 0.00 0.00 0.00; Os 1.41 -0.34 -1.99; Os 0.00 1.92 -1.54; Os -1.41 -0.34 -1.99; Os 0.00 -2.64 -2.52; Os 2.74 1.88 -1.52; Os -2.74 1.88 -1.52; Os 0.00 0.92 -3.85"}, "saddle of the descent by a hop": {"energy_over_the_terrace_site_eV": 0.794, "nearest_neighbours_A": "2 Os at 2.35", "distance_beyond_the_edge's_row_A": 1.1, "height_over_the_edge's_row_A": 1.56, "most_displaced_atom_of_the_slab": "Os, by 0.08 Å", "adatom's_Bader_charge_e": 0.36, "adatom's_Hirshfeld_moment_muB": 3.34, "cell's_moment_muB": 2.54, "change_in_the_work_function_eV": -0.33, "adatom's_rough_share_of_the_motion_along_the_path": 1.0, "atoms_around_the_adatom_A": "Fe 0.00 0.00 0.00; Os 1.42 -0.70 -1.73; Os -1.42 -0.70 -1.73; Os 0.00 0.69 -3.50; Os 0.00 -2.90 -2.24; Os 2.74 0.69 -3.51; Os -2.74 0.69 -3.51; Os 1.37 2.96 -3.11; Os -1.37 2.96 -3.11; Os -4.10 -0.73 -1.77"}, "site at the step's foot": {"energy_over_the_terrace_site_eV": -0.621, "nearest_neighbours_A": "1 Os at 2.43, 1 Os at 2.61, 1 Os at 2.62, 2 Os at 2.70", "distance_beyond_the_edge's_row_A": 2.35, "height_over_the_edge's_row_A": -0.09, "most_displaced_atom_of_the_slab": "Os, by 0.07 Å", "adatom's_Bader_charge_e": 0.51, "adatom's_Hirshfeld_moment_muB": 3.26, "cell's_moment_muB": 3.12, "change_in_the_work_function_eV": -0.11, "atoms_around_the_adatom_A": "Fe 0.00 0.00 0.00; Os 0.01 -0.94 -2.24; Os -1.37 1.38 -1.74; Os 1.39 1.38 -1.74; Os -1.36 -2.29 -0.42; Os 1.38 -2.29 -0.42; Os -2.73 -0.90 -2.18; Os 2.75 -0.90 -2.18; Os 0.01 3.72 -1.26; Os 0.01 1.09 -3.98"}, "saddle along the step's foot": {"energy_over_the_terrace_site_eV": 0.038, "nearest_neighbours_A": "2 Os at 2.40, 2 Os at 2.80", "distance_beyond_the_edge's_row_A": 2.34, "height_over_the_edge's_row_A": 0.04, "most_displaced_atom_of_the_slab": "Os, by 0.08 Å", "adatom's_Bader_charge_e": 0.56, "adatom's_Hirshfeld_moment_muB": 3.47, "cell's_moment_muB": 3.06, "change_in_the_work_function_eV": -0.15, "adatom's_rough_share_of_the_motion_along_the_path": 0.97, "atoms_around_the_adatom_A": "Fe 0.00 0.00 0.00; Os 0.00 1.45 -1.91; Os 0.00 -2.34 -0.53; Os -1.37 -0.87 -2.28; Os 1.37 -0.87 -2.28; Os -2.73 -2.29 -0.54; Os 2.73 -2.29 -0.54; Os -2.73 1.42 -1.90; Os 2.74 1.42 -1.90"}}, "clean_surface": {"work_function_eV": {"r²SCAN+rVV10": 5.12, "PBEsol": 5.12, "RPBE": 4.86}}, "free_atom": {"moment_muB": {"r²SCAN+rVV10": 4.0, "PBEsol": 4.0, "RPBE": 4.0}}, "notes_on_the_results": {"doubts": ["The search in r²SCAN+rVV10 ended with a site or path that DFT hadn't converged and that might change a barrier."]}, "run_times": ["r²SCAN+rVV10 relaxation of a bulk metal in the DFT code (2 atoms): 18 s on 8 vCPUs (AMD EPYC).", "r²SCAN+rVV10 relaxation of a clean slab (108 atoms): 79 s on one H100.", "search for sites and paths on the learned potential PET-OMat-S v1.0.0 (109 atoms): 223 s on 8 vCPUs (Intel Xeon).", "r²SCAN+rVV10 single points that steer the search in the DFT code, 7 runs (109 atoms): 41 to 59 s each on one H100.", "search for sites and paths on the learned potential PET-OMat-S v1.0.0, corrected to the DFT points so far, 5 runs (109 atoms): 205 to 330 s each on 8 vCPUs (AMD EPYC, Intel Xeon).", "r²SCAN+rVV10 points that settle a minimum, and its search for lower states, in the DFT code, 3 runs (109 atoms): 72 to 110 s each on one H100.", "r²SCAN+rVV10 points that settle a saddle, and its search for lower states, in the DFT code, 5 runs (109 atoms): 112 to 622 s each on one H100.", "r²SCAN+rVV10 single point of a clean slab, with the search for lower states, in the DFT code (108 atoms): 69 s on one H100.", "r²SCAN+rVV10 states of a free atom in the DFT code (1 atoms): 213 s on 8 vCPUs (AMD EPYC).", "r²SCAN+rVV10 single points for the adatom's vibrations in the DFT code, 6 runs (109 atoms): 72 to 92 s each on one H100.", "PBEsol relaxation of a bulk metal in the DFT code (2 atoms): 9 s on 8 vCPUs (AMD EPYC).", "PBEsol relaxation of a clean slab, 2 runs (108 atoms): 11 to 28 s each on one H100.", "PBEsol single point of a clean slab, with the search for lower states, in the DFT code (108 atoms): 27 s on one H100.", "PBEsol states of a free atom in the DFT code (1 atoms): 20 s on 8 vCPUs (AMD EPYC).", "PBEsol points that settle a minimum, and its search for lower states, in the DFT code, 3 runs (109 atoms): 39 to 52 s each on one H100.", "PBEsol points that settle a saddle, and its search for lower states, in the DFT code, 4 runs (109 atoms): 55 to 180 s each on one H100.", "RPBE relaxation of a bulk metal in the DFT code (2 atoms): 9 s on 8 vCPUs (AMD EPYC).", "RPBE relaxation of a clean slab, 2 runs (108 atoms): 10 to 28 s each on one H100.", "RPBE single point of a clean slab, with the search for lower states, in the DFT code (108 atoms): 32 s on one H100.", "RPBE states of a free atom in the DFT code (1 atoms): 76 s on 8 vCPUs (AMD EPYC).", "RPBE points that settle a minimum, and its search for lower states, in the DFT code, 3 runs (109 atoms): 39 to 55 s each on one H100.", "RPBE points that settle a saddle, and its search for lower states, in the DFT code, 4 runs (109 atoms): 45 to 59 s each on one H100."]}